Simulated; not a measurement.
{"formula": "Co(CH4N2S)2(SCN)2", "space_group": "P-1", "property": "dielectric response", "method": {"name": "r²SCAN+rVV10 finite displacements for the vibrations and the Born charges, by forces and Berry phases, and HSE06 perturbation theory for the electronic permittivity, at 0 K, in its magnetic order", "program": "dft", "known_error": "In our tests of this method on magnetic insulators in which HSE06 gave a value, most of them with a U, the electronic permittivity was typically 5% from the measured one (12 crystals, whose mean errors reached 10%), and the static one typically 7% (15, many measured at room temperature, whose mean errors reached 21%), but no tested crystal was molecular or hydrogen-bonded or was made of layers or chains."}, "notes": ["Perturbation theory here doesn't take r²SCAN with spin, so the electronic permittivity is HSE06's, on the same structure.", "Harmonic stretches of bonds to H lie several per cent above the real ones.", "Any group that turns in the real crystal, and would add to the static permittivity, is held here in one orientation.", "The indices and the reflectance, at normal incidence, hold well below the gap and above the vibrations, and the polarisability is by Clausius and Mossotti's relation. A single permittivity is a mean over directions, and the single index and the reflectance follow from the mean electronic permittivity. The principal indices are listed lowest first, and the birefringence is their spread.", "Tensors have x along a and y in the plane of a and b, and a Born tensor is that of the atom at its site's listed position, with a row for each direction of the field. An element's sites are numbered in the structure's order.", "The listed frequencies are harmonic, at Γ and transverse, with each degenerate set given once. Stability away from Γ wasn't calculated.", "The remaining notes are on the crystal's structure and ground state.", "Without a U, the gap in r²SCAN+rVV10 of a compound with moments on an open d shell can be several times too narrow.", "r²SCAN+rVV10 can choose the wrong magnetic order, or give one to a crystal that really has none."], "caution": "Some of these results are doubtful; see the notes after them.", "values": {"static_permittivity": 6.04, "electronic_permittivity": 3.53, "ionic_permittivity": 2.51, "refractive_index": 1.88, "principal_refractive_indices": [1.695, 1.842, 2.08], "birefringence": 0.384, "reflectance_below_the_gap": 0.093, "electronic_polarisability_Å3_per_formula_unit": 29.5, "static_permittivity_tensor": [[7.0, -0.12, -0.6], [-0.12, 5.92, 0.22], [-0.6, 0.22, 5.21]], "electronic_permittivity_tensor": [[3.2, -0.4, -0.34], [-0.4, 3.39, 0.29], [-0.34, 0.29, 4.01]], "born_charges_e": [{"site": "Co", "mean": 2.13, "tensor": [[2.53, -0.09, -0.24], [0.01, 2.02, 0.23], [-0.39, -0.19, 1.83]]}, {"site": "C1", "mean": 1.13, "tensor": [[0.48, -0.48, -1.05], [-0.61, 0.58, 1.32], [-1.37, 1.32, 2.34]]}, {"site": "C2", "mean": 1.6, "tensor": [[0.58, -0.92, -0.33], [-1.09, 1.85, -0.52], [-0.32, 0.23, 2.36]]}, {"site": "N1", "mean": -1.43, "tensor": [[-1.03, 0.45, 0.62], [0.52, -1.03, -0.84], [0.91, -0.82, -2.24]]}, {"site": "N2", "mean": -1.26, "tensor": [[-1.02, 0.66, -0.13], [0.83, -1.92, 0.35], [0.09, -0.09, -0.85]]}, {"site": "N3", "mean": -1.25, "tensor": [[-0.94, 0.34, 0.41], [0.36, -0.95, -0.3], [0.32, -0.3, -1.85]]}, {"site": "H1", "mean": 0.49, "tensor": [[0.56, -0.03, 0.18], [-0.02, 0.53, -0.34], [0.05, -0.01, 0.38]]}, {"site": "H2", "mean": 0.47, "tensor": [[0.65, -0.28, 0.15], [-0.24, 0.66, -0.14], [-0.08, 0.08, 0.1]]}, {"site": "H3", "mean": 0.55, "tensor": [[0.44, -0.11, -0.24], [-0.2, 0.75, 0.6], [-0.17, 0.27, 0.47]]}, {"site": "H4", "mean": 0.56, "tensor": [[0.49, 0.11, 0.07], [0.08, 0.24, -0.07], [0.24, -0.26, 0.96]]}, {"site": "S1", "mean": -0.99, "tensor": [[-0.62, 0.26, 0.39], [0.31, -0.68, -0.54], [0.47, -0.54, -1.67]]}, {"site": "S2", "mean": -0.94, "tensor": [[-0.85, 0.04, 0.05], [0.04, -1.03, 0.36], [0.06, 0.23, -0.93]]}], "infrared_active_frequencies_cm-1": [61, 95, 116, 119, 138, 164, 165, 188, 214, 224, 306, 422, 461, 477, 480, 489, 533, 568, 604, 708, 750, 849, 1070, 1127, 1418, 1540, 1637, 1655, 2101, 3383, 3417, 3522, 3538], "permittivity_that_each_adds": [0.06, 0.24, 0.19, 0.07, 0.59, 0.25, 0.03, 0.05, 0.08, 0.19, 0.09, 0.03, 0.01, 0.03, 0.28, 0.1, 0.02, 0.01, 0.0, 0.02, 0.0, 0.01, 0.0, 0.0, 0.03, 0.01, 0.01, 0.04, 0.05, 0.02, 0.01, 0.01, 0.01], "other_optical_frequencies_cm-1": [74, 86, 100, 111, 142, 149, 156, 177, 180, 211, 231, 410, 453, 469, 490, 501, 519, 549, 603, 713, 747, 844, 1071, 1127, 1412, 1550, 1645, 1650, 2114, 3383, 3411, 3526, 3527], "highest_polar_longitudinal_frequency_cm-1": 3553}, "structure": {"cell": {"a": 3.785, "b": 7.47, "c": 10.063, "alpha": 92.1, "beta": 98.39, "gamma": 105.64}, "sites": [["Co", "1a", 0, 0, 0], ["C", "2i", 0.0587, 0.1799, 0.2902], ["C", "2i", 0.4744, 0.7036, 0.1946], ["N", "2i", 0.0954, 0.099, 0.1926], ["N", "2i", 0.4174, 0.4496, 0.7901], ["N", "2i", 0.4386, 0.8031, 0.3003], ["H", "2i", 0.3649, 0.4969, 0.6981], ["H", "2i", 0.3603, 0.9213, 0.2857], ["H", "2i", 0.4026, 0.5298, 0.8717], ["H", "2i", 0.5185, 0.7724, 0.3957], ["S", "2i", 0.0092, 0.2908, 0.424], ["S", "2i", 0.383, 0.7713, 0.0328]], "relaxed_in": "r²SCAN+rVV10", "starting_structure": "a measured one from the Crystallography Open Database"}, "ground_state": {"method": "r²SCAN+rVV10", "program": "dft", "energy_above_hull_meV_per_atom": 109, "magnetic_order": "antiferromagnetic"}, "notes_on_the_results": {"notes": ["Of the 2.51 that the ions add to the mean permittivity, 0.59 comes from the vibration at 138 cm⁻¹ (kinetic energy 44% S, 31% Co and 19% N), 0.28 from that at 480 cm⁻¹ (62% H, 20% N and 16% C) and 0.25 from that at 164 cm⁻¹ (38% S, 37% Co and 17% N). The lowest vibration that adds 0.1 or more is at 95 cm⁻¹ (48% S, 29% Co and 17% N), and adds 0.24. The polar vibrations' mean frequency, weighted by what each adds and taken over inverse squares, is 159 cm⁻¹. That leaves out those under 95 cm⁻¹, which together add only 0.06.", "The lowest optical vibration's kinetic energy is 64% S and 26% Co, and the highest one's 90% H.", "Where the gap without exact exchange is narrow or closed, as it is here, HSE06's electronic permittivity can be far off.", "The structure's symmetry forbids piezoelectricity.", "For comparison, the crystal was relaxed again and calculated wholly in PBEsol, with a U of 3.32 eV on Co, without dispersion forces. Its volume there is 2.4% larger. Its gap on the k-mesh is then 1.83 eV. That gives a mean electronic permittivity of 3.91 and a static one of 6.50, with the lowest vibration at 52 cm⁻¹. That relaxation, and any run in PBEsol with phonons or Berry phases, count in this record's times, but not in its values."]}, "run_times": {"this_property": ["r²SCAN+rVV10 finite-difference Γ-point phonons with their ground state (46 atoms, 48 k-points, spin-polarised): 38 min on 16 vCPUs (AMD EPYC).", "r²SCAN+rVV10 single point with Berry-phase polarisation, 70 runs (46 atoms, 100 k-points, spin-polarised): 32 s to 2.1 min each on 16 vCPUs, summing to 1.7 h.", "HSE06 single point (46 atoms, 18 k-points, spin-polarised): 61 s on 16 vCPUs (AMD EPYC).", "HSE06 DFPT permittivity and Born charges with their ground state (46 atoms, 18 k-points, further k-points of its own for the field's response, spin-polarised): 17 min on 32 vCPUs (AMD EPYC).", "PBEsol+U single point, 2 runs (46 atoms, 18 k-points, spin-polarised): 10 to 11 s each on 16 vCPUs (AMD EPYC).", "PBEsol+U search for the lowest filling of the orbitals (46 atoms, 8 k-points, spin-polarised, light settings): 32 s on 4 vCPUs (AMD EPYC).", "PBEsol+U relaxation, 2 runs (46 atoms, spin-polarised): 28 s (80 k-points, 2 steps) and 44 s (18 k-points, 12 steps) on 16 vCPUs (AMD EPYC).", "PBEsol+U single point with band energies, 3 runs (46 atoms, 80 k-points, spin-polarised): from 30 s (bands at 15 k-points) to 47 s (bands at 87 k-points) on 16 vCPUs (AMD EPYC), summing to 1.9 min.", "PBEsol+U DFPT Γ-point phonons, permittivity and Born charges with their ground state (46 atoms, 32 k-points, further k-points of its own for the field's response, spin-polarised): 11 min on 16 vCPUs (AMD EPYC).", "Together these used 51 vCPU-hours."]}}